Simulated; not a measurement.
{"formula": "V2Mo3Al", "space_group": "C2/m", "property": "relaxed structure and formation energy", "method": {"name": "r²SCAN", "program": "dft", "known_error": "On alloys and other crystals with few anions or none in our tests, it missed measured formation enthalpies by 0.05 eV per atom and volumes by 1.5% on average. Its competing phases and elements may have used any of our builds. Put on one zero, their energies agreed within 0.13 meV per atom in nine of ten, but about one magnetic run in fifty ended in another state."}, "notes": ["A learned potential took the relaxation's first steps, and DFT finished it. No distortion of lower symmetry was looked for, except any that an order of spins or orbitals brings, so the crystal may be unstable against one.", "The hull is built from a list of measured and predicted phases of these elements, in the same method. Most of those were relaxed by a learned potential and then loosely by DFT, which in a few left the potential's cell as it was.", "In our tests the cohesive energies of 22 transition metals missed by 0.4 eV per atom on average, and a compound carries its elements' errors in proportion.", "The states at the Fermi level are averaged over about 0.1 eV.", "A label such as V1 counts that element's sites, in the structure's order.", "The formation energy is relative to bcc V, bcc Mo and fcc Al.", "Our list of phases has no other structure of this formula, so none was compared."], "values": {"formation_energy_eV_per_atom": -0.144, "energy_above_hull_meV_per_atom": 85, "cohesive_energy_eV_per_atom": 5.11, "band_gap_eV": 0.0, "states_at_fermi_level_per_eV_per_atom": 0.72, "unenhanced_sommerfeld_coefficient_mJ_per_K2_per_mol_of_atoms": 1.69, "density_g_per_cm3": 7.84, "volume_Å3_per_atom": 14.71, "magnetic_order": "none", "dimensions_of_bonding": 3, "is_polar": false, "nearest_neighbours_Å": {"V–Mo": 2.6, "Mo–Al": 2.67}, "neighbours": {"V1": "6 Mo (4 at 2.61 to 2.63 and 2 at 3.01 to 3.14 Å), 4 Al (2 at 2.68 and 2 at 3.13 Å) and 4 V (1 at 2.69, 1 at 2.71 and 2 at 3.18 Å)", "V2": "6 Mo (4 at 2.60 to 2.68 and 2 at 3.06 to 3.08 Å), 3 Al (1 at 2.68 and 2 at 3.01 Å) and 5 V (1 at 2.69, 2 at 2.72 and 2 at 3.18 Å)", "Mo1": "5 V (3 at 2.62 to 2.64 and 2 at 3.01 to 3.08 Å), 8 Mo (4 at 2.66 to 2.71 and 4 at 3.07 to 3.13 Å) and 1 Al at 2.67 Å", "Mo2": "3 V (1 at 2.60, 1 at 2.63 and 1 at 3.14 Å), 8 Mo (4 at 2.65 to 2.72 and 4 at 3.11 to 3.13 Å) and 3 Al (2 at 2.72 and 1 at 3.09 Å)", "Mo3": "4 V (2 at 2.61, 1 at 2.68 and 1 at 3.06 Å), 8 Mo (4 at 2.68 to 2.72 and 4 at 3.07 to 3.11 Å) and 2 Al at 2.74 and 2.96 Å", "Al": "6 Mo at 2.67 to 3.09 Å, 7 V (3 at 2.68, 2 at 3.01 and 2 at 3.13 Å) and 1 Al at 2.71 Å"}, "lowest_mixture_of_other_formulas": [{"formula": "VMo5Al2", "space_group": "P-4m2", "share_of_atoms": 0.48, "formation_energy_eV_per_atom": -0.274, "structure_is_from": "OQMD"}, {"formula": "V2Mo3", "space_group": "R-3m", "share_of_atoms": 0.333, "formation_energy_eV_per_atom": -0.137, "structure_is_from": "Alexandria"}, {"formula": "V3Al", "space_group": "Fm-3m", "share_of_atoms": 0.187, "formation_energy_eV_per_atom": -0.278, "structure_is_from": "our own calculations"}], "energy_above_that_mixture_meV_per_atom": 85}, "structure": {"cell": {"a": 12.998, "b": 4.389, "c": 7.511, "beta": 124.53}, "sites": [["V", "4i", 0.0368, 0, 0.2089], ["V", "4i", 0.2875, 0, 0.4436], ["Mo", "4i", 0.1243, 0, 0.6205], ["Mo", "4i", 0.2083, 0, 0.038], ["Mo", "4i", 0.4623, 0, 0.2926], ["Al", "4i", 0.3737, 0, 0.863]], "relaxed_in": "r²SCAN", "before_relaxation": {"source": "a calculated one from the Alexandria database", "space_group": "C2/m", "cell": {"a": 13.057, "b": 4.409, "c": 7.545, "beta": 124.45}, "sites": [["V", "4i", 0.0371, 0, 0.2091], ["V", "4i", 0.2877, 0, 0.444], ["Mo", "4i", 0.1247, 0, 0.6201], ["Mo", "4i", 0.2081, 0, 0.0384], ["Mo", "4i", 0.4625, 0, 0.2922], ["Al", "4i", 0.3737, 0, 0.8628]]}}, "notes_on_the_results": {"notes": ["No lower state came from starting with parallel or opposed spins."]}, "run_times": {"relaxation_and_ground_state": ["The learned potential PET-OMat, first guess at the structure, which DFT may not use (12 atoms): 9 s on 4 vCPUs (AMD EPYC).", "r²SCAN single point, 3 runs (12 atoms): from 10 s (240 k-points, light settings) to 15 s (60 k-points, spin-polarised) on 4 vCPUs (AMD EPYC), summing to 37 s.", "r²SCAN single point, 9 runs: from 5 s (12 atoms, 192 k-points, spin-polarised, light settings) to 22 s (24 atoms, 120 k-points, spin-polarised, light settings) on 16 vCPUs (AMD EPYC), summing to 2.0 min.", "r²SCAN relaxation (12 atoms, 240 k-points, 6 steps): 12 s on 16 vCPUs (AMD EPYC).", "r²SCAN single point with band energies (12 atoms, 270 k-points, bands at 314 k-points): 13 s on 16 vCPUs (AMD EPYC).", "Together these used 42 vCPU-minutes."]}}